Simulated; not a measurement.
{"subject": "GaAs with Se on 3.12% of the As sites (6.9×10²⁰ cm⁻³)", "series": ["Dopants on 3.12% of the As sites of GaAs (6.9×10²⁰ cm⁻³)", "Se on As in GaAs"], "host": {"name": "GaAs", "space_group": "F-43m", "conventional_vectors_ang": {"a": [5.668, 0.0, 0.0], "b": [0.0, 5.668, 0.0], "c": [0.0, 0.0, 5.668]}, "about": "Its lattice was relaxed beforehand in our DFT code, with r²SCAN.", "conduction_edge_at": "Γ", "valence_edge_at": "Γ"}, "cell": {"about": "One neutral dopant in a periodic cell with the undoped lattice, so the dopants form an ordered array, all of them substitutional, with no pairs, clusters or compensating defects. It doesn't show whether so much can be dissolved, or how much of it would be active in a real sample. In particular, one neutral dopant can't form a negative DX centre by taking another's electron.", "formula": "Ga32As31Se", "nearest_dopants_apart_ang": 11.3, "vectors_ang": [[11.336, 0.0, 0.0], [0.0, 11.336, 0.0], [0.0, 0.0, 11.336]]}, "structure": {"method": "r²SCAN in VASP 6.6.1 (our patched build), on a k-mesh of 3×3×3, through Γ, with our own optimiser. PBEsol first relaxed 6 starts with no symmetry in a cell of 64 atoms: the dopant on its site, with its neighbours moved out or in, with a bond broken in either of two ways, and shaken. r²SCAN then relaxed the lowest few there, each with the symmetry that it nearly had, and the best once more with no symmetry and a bond stretched. A form with less symmetry is taken only if it's lower by about 0.03 eV. In r²SCAN, a dopant whose valence differs from the replaced atom's began with a moment, and unless one is given lost it, or was lower without it. A hybrid's own relaxation, which wasn't run, might trap a carrier that this leaves free.", "site": "As site, beside 4 Ga", "point_group": "-43m", "keeps_the_site's_symmetry": true, "dopant's_move_ang": 0.0, "bonds_ang": ["Ga 2.562", "Ga 2.562", "Ga 2.562", "Ga 2.562"], "the_replaced_atom's_bonds_ang": ["Ga 2.454", "Ga 2.454", "Ga 2.454", "Ga 2.454"], "atoms_near_the_dopant_ang": ["Se 0.000 0.000 0.000", "Ga 1.479 -1.479 1.479", "Ga 1.479 1.479 -1.479", "Ga -1.479 -1.479 -1.479", "Ga -1.479 1.479 1.479", "As 0.014 2.842 2.842", "As -0.014 2.842 -2.842", "As -0.014 -2.842 2.842", "As 0.014 -2.842 -2.842", "As 2.842 0.014 2.842", "As 2.842 -0.014 -2.842", "As 2.842 2.842 0.014", "As 2.842 -2.842 -0.014", "As -2.842 -0.014 2.842", "As -2.842 0.014 -2.842", "As -2.842 2.842 -0.014", "As -2.842 -2.842 0.014"]}, "lattice_strain": {"method": "r²SCAN in VASP 6.6.1 (our patched build): the doped cell's stress, less the undoped cell's and corrected for the plane waves' cutoff and the forces left on its atoms, over the host's stiffness. This is the strain that would free the cell, to first order, averaged over the dopant's orientations. It includes the free carriers' own effect. The bands below are at the undoped lattice, and the gap's further change is the undoped host's under this strain, in r²SCAN.", "known_error": "Against measured lattices, for 17 dopants in Si, Ge, diamond, GaAs, GaSb and two oxides, the median error in the strain over the dopants' density was 0.25 Å³, or 9%, with every sign right, which passed our check. In those oxides, Nb's in SrTiO₃ was 1% too large, and Sn's in In₂O₃ 37% too small. It has no layered host. ", "mean_linear_strain_percent": 0.25, "linear_strain_over_the_dopants'_density_ang3": 3.65, "gap's_further_change_eV": -0.06}, "bands": {"method": "Each method is a self-consistent run in VASP 6.6.1 (our patched build) on the structure above, with a Gaussian smearing of 0.08 eV and no spin–orbit coupling. Our own script unfolds its orbitals by projecting them on the host's Bloch states. A doped cell's band edge is where most of the weight of the host's edge state has gone, so the dopant's own states may lie in the gap beyond it. Where the dopant splits degenerate states, an edge or valley is the mean of those that fold onto one k-point of the cell. Changes are from the same cell with no dopant, and an edge's own shift is against the mean potential at the cores of the host's atoms beyond the dopant's neighbours. A share on an atom is that of the weight within all the atoms' spheres. Carriers count as free where over half of their orbital (or 35%, if that gives a whole number of them) lies on the host's few states nearest the edge, or nearly all on its nearest dozen, and the edge itself holds some. Two filled orbitals that share one such state evenly count as one. The plane waves reach 430 eV, with the PAW files As_GW, Ga_d_GW and Se_GW. The undoped host's Fermi surface for that many carriers comes from fine k-meshes of its primitive cell, in the same method, at 0 K, and gives the rigid bands' values. The unfolded band's shift and slope at 4 pairs of k-points then give the values with the dopant, and those with the same carriers in a uniform background in its place. Those points lie away from the array's Bragg planes, on HSE06's surface for the nearest of 0.5, 1, 2 or 3 carriers in the cell. An ordered array also slows an orbital just by mixing in the host's states that it folds nearby, as a random alloy wouldn't. So the slope is divided by that which the same mixture of up to 14 of the nearest would have in the rigid bands. The Fermi level and the edges keep the array's repulsion between those states, except among nearly level ones, whose mean is taken. The optical mass is ne²/ε₀ωp², with ωp unscreened, so a measured plasma edge lies lower by about √ε∞. It has no enhancement by phonons. None of these functionals has the carriers' dynamical screening, which narrows a real doped crystal's gap, and only the hybrid has part of their exchange. The absorption edge is the lowest vertical transition that the carriers don't block, whether or not it's allowed, with no excitons or band tails. The band that holds no carriers is taken to shift as its edge does. The array folds host states near the conduction edge onto each other, and the dopant's self-consistent potential mixes them. The scattering potential is the root-mean-square matrix element between those that first become nearly level, about 0.42 eV from the edge and 0.96 Å⁻¹ apart, times the cell's volume. Where a second band is nearly level at the same wavevector, the mean includes the element with it too, which may be zero by symmetry. In the Born approximation the rate of scattering between them goes as its square. It isn't a mobility, and says nothing of scattering between other states. It's left out where the dopant mixes them strongly with further levels.", "known_error": "The masses missed our check against measured plasma energies: for 10 pairs of host and dopant, HSE06's median error was 32%, and the meta-GGAs' 19 to 34%. In HSE06, Mo in In₂O₃ got no mass, and counts as a miss. P in Ge was within 1%, Sn in In₂O₃ about 10% too light, C in GaAs 45% too heavy, and Nb in SrTiO₃ 65% too light. Two labs' masses for Al in ZnO themselves differ by a factor of 1.8. The rise of the absorption edge, or of the Fermi level over the valence edge, missed our check: for 10 donors in oxides and GaN, HSE06's was always above the measured one, by a median of 0.24 eV, or 82%, and the meta-GGAs' by 0.23 to 0.29 eV. It had the right order in 39 of the 41 pairs of one lab's samples that differ by over 0.05 eV. The gap's narrowing by carriers missed our check: for Si in β-Ga₂O₃ and Zn in GaAs, HSE06 gave only about 12% of that inferred from measurements, and the meta-GGAs about 5%. In our tests on F in ZnO and Al in Si, a cutoff of 620 eV with finer grids moved the meta-GGAs' change of gap, Fermi level and mass by at most 1%. For Al in 54 atoms of Si, a finer k-mesh moved HSE06's by 3%, 1% and under 1%. The array's shape matters. For 147 dopants in two shapes of cell, scaled to one concentration, r²SCAN's change of gap differed by a median of 0.012 eV (28% of it), and for one in ten by over 0.04 eV, or more than its own size. Between two shapes of cell, for 120 donors and acceptors in r²SCAN, the dopant's effect on the Fermi level differed by a median of 0.006 eV (2% of its depth), and for one in ten by over 0.04 eV (9%). Its effect on the mass differed by under 4% of the mass for nine in ten. ", "HSE06, a screened hybrid": {"k_mesh": "2×2×2, shifted off Γ", "spin": "It was run without spin.", "outcome": "Each dopant gives 1 free electron to the host's conduction band, or 6.9×10²⁰ cm⁻³.", "undoped_gap_eV": 1.304, "gap_change_eV": -0.051, "conduction_edge": {"shift_eV": -0.127, "weight_kept_percent": 91, "on_the_dopant_percent": 2.8, "split_between": [{"shift_eV": -0.127, "weight_percent": 91}, {"shift_eV": 0.225, "weight_percent": 8}]}, "valence_edge": {"shift_eV": -0.075, "weight_kept_percent": 99, "on_the_dopant_percent": 1.6}, "next_valleys": [{"band": "conduction", "at": "L", "from_the_edge_when_undoped_eV": 0.411, "change_eV": 0.046}], "free_electrons": {"with_the_dopant": {"fermi_level_above_the_conduction_edge_eV": 0.748, "fermi_level_above_the_valence_edge_eV": 2.0, "absorption_edge's_rise_eV": 0.734, "optical_mass_in_electron_masses": 0.2, "unscreened_plasma_energy_eV": 2.18}, "undoped_in_a_uniform_background": {"gap_change_eV": -0.016, "fermi_level_above_the_conduction_edge_eV": 0.732, "absorption_edge's_rise_eV": 0.754, "optical_mass_in_electron_masses": 0.193, "unscreened_plasma_energy_eV": 2.21}, "undoped_with_rigid_bands": {"fermi_level_above_the_conduction_edge_eV": 0.74, "absorption_edge's_rise_eV": 0.777, "optical_mass_in_electron_masses": 0.195, "unscreened_plasma_energy_eV": 2.2, "states_at_the_fermi_level_per_eV_cm3": 4.4e+21}}, "band_at_the_fermi_surface": {"slope_over_the_undoped_band's": 0.97, "at_each_pair_of_k_points": [0.96, 0.97, 0.98, 0.98], "with_only_the_seven_nearest_put_down_to_the_array": 0.95, "with_the_array's_own_slowing": 0.92, "weight_kept_percent": 85, "on_the_dopant_percent": 4.1, "mostly_in_its_shell": "s", "on_the_replaced_atom_when_undoped_percent": 1.3}, "scattering_potential_for_electrons_eV_ang3": 71.0}, "r²SCAN, a meta-GGA": {"k_mesh": "6×6×6, shifted off Γ", "spin": "It was run without spin.", "outcome": "Each dopant gives 1 free electron to the host's conduction band, or 6.9×10²⁰ cm⁻³.", "gap_change_eV": -0.031, "conduction_edge": {"shift_eV": -0.104, "weight_kept_percent": 93, "on_the_dopant_percent": 2.4}, "valence_edge": {"shift_eV": -0.073, "weight_kept_percent": 99, "on_the_dopant_percent": 1.7}, "next_valleys": [{"band": "conduction", "at": "L", "from_the_edge_when_undoped_eV": 0.409, "change_eV": 0.043}], "free_electrons": {"with_the_dopant": {"fermi_level_above_the_conduction_edge_eV": 0.756, "fermi_level_above_the_valence_edge_eV": 1.651, "absorption_edge's_rise_eV": 0.762, "optical_mass_in_electron_masses": 0.203, "unscreened_plasma_energy_eV": 2.16}, "undoped_in_a_uniform_background": {"gap_change_eV": -0.004, "fermi_level_above_the_conduction_edge_eV": 0.744, "absorption_edge's_rise_eV": 0.776, "optical_mass_in_electron_masses": 0.197, "unscreened_plasma_energy_eV": 2.19}, "undoped_with_rigid_bands": {"fermi_level_above_the_conduction_edge_eV": 0.747, "absorption_edge's_rise_eV": 0.783, "optical_mass_in_electron_masses": 0.197, "unscreened_plasma_energy_eV": 2.19, "states_at_the_fermi_level_per_eV_cm3": 3.3e+21}, "rigid_bands'_change_with_spin_orbit_coupling": {"fermi_level's_depth_eV": -0.001, "optical_mass_percent": 0}}, "band_at_the_fermi_surface": {"slope_over_the_undoped_band's": 0.97, "at_each_pair_of_k_points": [0.96, 0.97, 0.97, 0.97], "with_only_the_seven_nearest_put_down_to_the_array": 0.95, "with_the_array's_own_slowing": 0.93, "weight_kept_percent": 88, "on_the_dopant_percent": 3.7, "mostly_in_its_shell": "s", "on_the_replaced_atom_when_undoped_percent": 1.2}, "scattering_potential_for_electrons_eV_ang3": 63.0}, "TASK, a meta-GGA made for band gaps": {"k_mesh": "6×6×6, shifted off Γ", "spin": "It was run without spin.", "outcome": "Each dopant gives 1 free electron to the host's conduction band, or 6.9×10²⁰ cm⁻³.", "gap_change_eV": -0.046, "conduction_edge": {"shift_eV": -0.12, "weight_kept_percent": 91, "on_the_dopant_percent": 2.6, "split_between": [{"shift_eV": -0.12, "weight_percent": 91}, {"shift_eV": 0.177, "weight_percent": 8}]}, "valence_edge": {"shift_eV": -0.074, "weight_kept_percent": 99, "on_the_dopant_percent": 1.6}, "next_valleys": [{"band": "conduction", "at": "L", "from_the_edge_when_undoped_eV": 0.337, "change_eV": 0.05}], "free_electrons": {"with_the_dopant": {"fermi_level_above_the_conduction_edge_eV": 0.669, "fermi_level_above_the_valence_edge_eV": 2.174, "absorption_edge's_rise_eV": 0.666, "optical_mass_in_electron_masses": 0.214, "unscreened_plasma_energy_eV": 2.1}, "undoped_in_a_uniform_background": {"gap_change_eV": -0.015, "fermi_level_above_the_conduction_edge_eV": 0.654, "absorption_edge's_rise_eV": 0.681, "optical_mass_in_electron_masses": 0.207, "unscreened_plasma_energy_eV": 2.14}, "undoped_with_rigid_bands": {"fermi_level_above_the_conduction_edge_eV": 0.656, "absorption_edge's_rise_eV": 0.699, "optical_mass_in_electron_masses": 0.208, "unscreened_plasma_energy_eV": 2.13, "states_at_the_fermi_level_per_eV_cm3": 3.4e+21}}, "band_at_the_fermi_surface": {"slope_over_the_undoped_band's": 0.97, "at_each_pair_of_k_points": [0.96, 0.97, 0.97, 0.97], "with_only_the_seven_nearest_put_down_to_the_array": 0.95, "with_the_array's_own_slowing": 0.92, "weight_kept_percent": 87, "on_the_dopant_percent": 3.7, "mostly_in_its_shell": "s", "on_the_replaced_atom_when_undoped_percent": 1.2}, "scattering_potential_for_electrons_eV_ang3": 63.0}, "LAK, a meta-GGA made for gaps and bonding": {"k_mesh": "6×6×6, shifted off Γ", "spin": "It was run without spin.", "outcome": "Each dopant gives 1 free electron to the host's conduction band, or 6.9×10²⁰ cm⁻³.", "gap_change_eV": -0.056, "conduction_edge": {"shift_eV": -0.127, "weight_kept_percent": 84, "on_the_dopant_percent": 3.4, "split_between": [{"shift_eV": -0.127, "weight_percent": 84}, {"shift_eV": 0.123, "weight_percent": 15}]}, "valence_edge": {"shift_eV": -0.071, "weight_kept_percent": 99, "on_the_dopant_percent": 1.6}, "next_valleys": [{"band": "conduction", "at": "L", "from_the_edge_when_undoped_eV": 0.269, "change_eV": 0.069}], "free_electrons": {"with_the_dopant": {"fermi_level_above_the_conduction_edge_eV": 0.617, "fermi_level_above_the_valence_edge_eV": 1.975, "absorption_edge's_rise_eV": 0.594, "optical_mass_in_electron_masses": 0.218, "unscreened_plasma_energy_eV": 2.09}, "undoped_in_a_uniform_background": {"gap_change_eV": -0.007, "fermi_level_above_the_conduction_edge_eV": 0.592, "absorption_edge's_rise_eV": 0.618, "optical_mass_in_electron_masses": 0.21, "unscreened_plasma_energy_eV": 2.12}, "undoped_with_rigid_bands": {"fermi_level_above_the_conduction_edge_eV": 0.593, "absorption_edge's_rise_eV": 0.626, "optical_mass_in_electron_masses": 0.21, "unscreened_plasma_energy_eV": 2.12, "states_at_the_fermi_level_per_eV_cm3": 4.2e+21}}, "band_at_the_fermi_surface": {"slope_over_the_undoped_band's": 0.97, "at_each_pair_of_k_points": [0.95, 0.96, 0.97, 0.97], "with_only_the_seven_nearest_put_down_to_the_array": 0.94, "with_the_array's_own_slowing": 0.91, "weight_kept_percent": 85, "on_the_dopant_percent": 4.2, "mostly_in_its_shell": "s", "on_the_replaced_atom_when_undoped_percent": 1.2}, "scattering_potential_for_electrons_eV_ang3": 68.0}, "agreement": "The methods agree on the number of free carriers. At the undoped lattice the gap narrows in HSE06, r²SCAN, TASK and LAK. Against the rigid bands', the optical mass changes by no more than 8% in HSE06, r²SCAN, TASK and LAK."}, "run_times": ["PBEsol relaxation of a doped cell in VASP, 6 runs (64 atoms): 233 to 436 s each on 8 vCPUs (AMD EPYC, Intel Xeon).", "r²SCAN relaxation of a doped cell in VASP, 3 runs (64 atoms): 1,376 to 3,781 s each on 32 vCPUs (AMD EPYC).", "r²SCAN bands of the doped cell in VASP (64 atoms): 1,184 s on 32 vCPUs (AMD EPYC).", "r²SCAN stress of the doped cell in VASP (64 atoms): 1,604 s on 32 vCPUs (AMD EPYC).", "r²SCAN stress of the undoped cell in VASP (64 atoms): 769 s on 32 vCPUs (AMD EPYC).", "r²SCAN bands of the undoped cell in VASP (64 atoms): 1,124 s on 32 vCPUs (AMD EPYC).", "r²SCAN bands of the undoped cell with carriers in a uniform background in VASP (64 atoms): 904 s on 32 vCPUs (AMD EPYC).", "TASK bands of the doped cell in VASP (64 atoms): 1,933 s on 32 vCPUs (AMD EPYC).", "TASK bands of the undoped cell in VASP (64 atoms): 997 s on 32 vCPUs (AMD EPYC).", "TASK bands of the undoped cell with carriers in a uniform background in VASP (64 atoms): 976 s on 32 vCPUs (AMD EPYC).", "LAK bands of the doped cell in VASP (64 atoms): 1,068 s on 32 vCPUs (AMD EPYC).", "LAK bands of the undoped cell in VASP (64 atoms): 998 s on 32 vCPUs (AMD EPYC).", "LAK bands of the undoped cell with carriers in a uniform background in VASP (64 atoms): 907 s on 32 vCPUs (AMD EPYC).", "HSE06 bands of the doped cell in VASP (64 atoms): 5,408 s on 32 vCPUs (AMD EPYC).", "HSE06 bands of the undoped cell in VASP (64 atoms): 5,250 s on 32 vCPUs (Intel Xeon).", "HSE06 bands of the undoped cell with carriers in a uniform background in VASP (64 atoms): 5,019 s on 32 vCPUs (AMD EPYC)."]}